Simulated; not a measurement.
{"material": "an amorphous solid of 33.9% Na₂O, 66.1% SiO₂ by moles", "nominal_atomic_percent": {"Na": 22.6, "O": 55.37, "Si": 22.03}, "how_its_cells_were_made": "The learned potential PET-MAD-S 1.6 cooled 6 melts of about 98 atoms (starting temperature 3600 to 4000 K) at 79 to 87 K/ps, with its pressure corrected to DFT's, to 45% of their starting temperature, and then to 300 K in a few ps. VASP, in r²SCAN+rVV10 without spin, then relaxed each glass's atoms and volume at 0 K. Springs kept the hot anions from pairing. So fast a quench leaves more disorder than a real glass has, and the composition may really crystallise or unmix.", "cell": "Number 2 of 6. One cell's values scatter about the glass's.", "atoms_in_the_cell": {"Na": 22, "O": 53, "Si": 21}, "structure": {"method": "A learned potential's quench, last relaxed in r²SCAN+rVV10 by our DFT code.", "cubic_cell_side_angstrom": 10.94, "positions_angstrom": {"Na": [[8.6, 9.36, 3.36], [7.67, 4.44, 8.22], [6.85, 6.46, 5.05], [1.77, 1.74, 10.73], [0.96, 8.34, 5.17], [8.35, 4.41, 0.97], [1.68, 4.84, 4.33], [6.89, 2.6, 10.44], [8.24, 0.58, 1.23], [10.3, 0.14, 5.46], [0.52, 9.01, 1.92], [3.04, 10.49, 6.77], [9.44, 7.22, 10.87], [7.7, 7.32, 8.05], [5.22, 0.61, 0.78], [2.22, 5.55, 0.07], [4.27, 6.12, 7.35], [1.75, 3.69, 7.91], [9.25, 1.57, 8.53], [3.07, 7.38, 3.35], [3.57, 2.7, 2.09], [5.73, 10.49, 3.85]], "O": [[5.38, 4.77, 10.82], [10.65, 5.1, 8.57], [0.35, 2.56, 9.17], [1.78, 3.2, 5.87], [10.01, 7.78, 8.45], [6.88, 9.57, 8.09], [3.29, 4.64, 9.16], [1.81, 4.18, 2.03], [2.17, 9.5, 3.55], [8.83, 2.15, 5.92], [10.18, 5.08, 2.35], [9.3, 10.26, 8.69], [5.45, 3.98, 6.23], [0.1, 4.53, 0.03], [1.57, 0.96, 2.41], [0.79, 7.4, 0.18], [4.06, 5.7, 4.71], [8.04, 10.65, 5.34], [0.83, 6.87, 3.49], [2.54, 0.78, 4.87], [4.05, 0.39, 2.65], [5.15, 10.14, 5.95], [7.59, 5.95, 9.95], [3.03, 8.4, 10.35], [6.63, 1.73, 4.36], [1.54, 7.1, 8.56], [5.16, 7.05, 9.51], [8.41, 5.72, 6.64], [9.56, 7.71, 2.1], [10.28, 4.31, 5.29], [8.88, 3.44, 9.8], [9.29, 6.57, 4.37], [5.9, 7.61, 6.67], [6.86, 2.46, 1.75], [4.33, 9.16, 8.2], [6.06, 4.23, 3.65], [8.5, 3.35, 3.6], [7.42, 0.56, 10.01], [10.62, 2.54, 1.59], [7.84, 8.92, 10.48], [5.33, 9.4, 10.75], [5.49, 3.19, 8.69], [0.08, 6.47, 6.41], [3.91, 1.93, 6.82], [0.28, 9.67, 6.85], [10.02, 0.03, 2.48], [6.85, 9.71, 1.95], [6.27, 7.2, 0.92], [6.6, 1.63, 6.97], [3.9, 3.0, 4.35], [0.79, 9.51, 9.44], [3.98, 2.51, 10.77], [10.72, 1.99, 4.12]], "Si": [[5.34, 2.63, 7.17], [4.39, 3.76, 9.88], [6.96, 2.9, 3.26], [1.5, 8.1, 9.92], [6.15, 6.2, 10.54], [10.42, 3.81, 9.64], [9.67, 5.76, 5.72], [5.62, 9.13, 7.06], [7.76, 10.13, 9.32], [0.1, 6.55, 8.03], [4.48, 8.53, 9.67], [7.48, 1.15, 5.65], [10.93, 1.31, 2.63], [6.63, 8.81, 0.69], [9.59, 2.98, 4.73], [2.67, 0.06, 3.35], [0.3, 4.09, 1.59], [2.94, 2.24, 5.47], [10.27, 6.62, 3.0], [10.58, 9.37, 8.26], [4.81, 4.31, 4.72]]}}, "density": {"method": "The volume that VASP's r²SCAN+rVV10 gave after the learned potential's quench.", "known_error": "It was 4% from the measured density (root mean square) in 45 oxide glasses and dense films.", "g_per_cm3": 2.47}, "thermal_conductivity": {"method": "Calculated by the harmonic theory of Allen and Feldman, in r²SCAN+rVV10 without spin, by our plane-wave PAW DFT code. That relaxed the cell's atoms again at its volume, to 0.003 eV/Å, and found its force constants by perturbation theory, at 500 eV and Γ. They were interpolated to 4×4×4 wavevectors, with the long-ranged forces of the Born charges. A mode's diffusivity sums its couplings to the others by the heat flux, and we gave that sum's delta function a Gaussian's standard deviation of 1.2 meV, which is four spacings of the lower half of the modes. The modes have Bose–Einstein statistics, and the structure is frozen at every temperature. Anharmonicity, the long free paths of sound waves, any electrons' heat and a film's interfaces are left out.", "known_error": "It usually reads low, and it failed its check on films. For about 55 bulk oxide glasses at room temperature, it gave a median 0.8 of the measured value, and 0.65 to 1.1 for eight in ten. About a quarter of those were measured as diffusivities, which we multiplied by our own heat capacities. For 19 oxide and nitride films the median was 0.8 too, but that range was 0.5 to 1.6, and it predicted the changes between one laboratory's films no better than assuming none. In–Zn and In–Ga–Zn oxides read 0.45 to 0.75, and no oxide of Hf or Zr could be checked. Other temperatures are nearly unchecked, and the cold values can be much lower still, as Si₃N₄'s was at 100 K.", "cautions": ["Some of these results are doubtful; see the notes after them."], "at_300_k_w_per_m_k": 0.705, "along_x_y_and_z_at_300_k_w_per_m_k": [0.778, 0.647, 0.69], "by_temperature_w_per_m_k": {"100 K": 0.413, "150 K": 0.536, "200 K": 0.613, "250 K": 0.666, "300 K": 0.705, "400 K": 0.758, "500 K": 0.792, "600 K": 0.814}, "notes_on_the_results": {"cautions": ["In this cell, some interpolated modes away from Γ are imaginary, and are left out."]}}, "dielectric_response": {"method": "Perturbation theory in r²SCAN+rVV10 by our DFT code, on a shifted 2×2×2 mesh, with the ions' part from the harmonic modes at Γ. One soft mode can dominate that part in a cell.", "known_error": "These weren't themselves checked against measurements. In 356 oxide cells both constants were a median 2% above those of a method in VASP, whose static constant erred by about 25% against measured oxides. That one was 1.6 to 1.8 times too high for five of nine films with much La or Zr, and only 0.4 to 0.6 of the four highest measured constants, those of Nb₂O₅, SrTa₂O₆, LaLuO₃ and a bismuth borate.", "electronic_dielectric_constant": 2.27, "static_dielectric_constant": 6.37, "mean_born_charges_e": {"Na": 1.06, "O": -1.59, "Si": 2.9}}, "run_times": ["r²SCAN+rVV10 relaxation, perturbation theory with a field and Allen–Feldman sums in our DFT code (96 atoms): 516 s on 16 vCPUs (AMD EPYC)."]}